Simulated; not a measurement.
{"formula": "LuMg2Cr3S8", "space_group": "R-3m", "property": "band gap", "method": {"name": "HSE06, without phonons or spin–orbit coupling", "program": "dft", "known_error": "In our tests on 44 magnetic insulators of 3d metals, HSE06 missed the measured gap, mostly an edge of absorption, by 0.7 eV on average, and was usually too wide."}, "notes": ["Whether the gap is direct is judged in the zone of the magnetic cell, which is twice as large as the crystal's primitive cell and folds its bands.", "HSE06 can open a false gap in a magnetic chalcogenide, pnictide or intermetallic compound of V, Cr, Fe, Co or Ni that is really a metal, or make a real gap far too wide: in one of our tests three times the measured one.", "Excitations within a partly filled d shell can absorb light far below this gap.", "The remaining notes are on the crystal's structure and ground state.", "r²SCAN can choose the wrong magnetic order, or give one to a crystal that really has none."], "structure": {"cell": {"a": 7.309, "c": 18.107}, "sites": [["Lu", "3a", 0, 0, 0], ["Mg", "6c", 0, 0, 0.3755], ["Cr", "9d", 0.5, 0, 0.5], ["S", "6c", 0, 0, 0.2374], ["S", "18h", 0.1573, 0.8427, 0.0944]], "relaxed_in": "r²SCAN", "starting_structure": "a calculated one from the Materials Project"}, "values": {"band_gap_eV": 2.56, "gap_type": "indirect", "least_direct_gap_eV": 2.78}, "ground_state": {"method": "r²SCAN", "program": "dft", "energy_above_hull_meV_per_atom": 37, "band_gap_eV": 1.78, "magnetic_order": "antiferromagnetic"}, "run_times": {"this_property": ["HSE06 single point with band energies (28 atoms, 16 k-points, bands at 4 k-points, spin-polarised): 65 s on 16 vCPUs (AMD EPYC)."]}}